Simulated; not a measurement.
{"formula": "LaCu4Au8", "space_group": "I4/mmm", "property": "Bader charges", "method": {"name": "r²SCAN, with Bader's analysis of the density", "program": "our DFT code", "known_error": "In our tests on over 100 crystals, our DFT code's and VASP's mean charges of an element differed by 0.01 e in the median, and by about 0.3 e at most, in perchlorates, where our DFT code's match a calculation with all the electrons."}, "notes": ["Sites are numbered by element in the order of the structure's list, and are given only where an element's atoms differ by 0.05 e or more.", "A Bader charge is not an oxidation state: in a salt it's usually smaller, and in an alloy it also counts how the atoms share the space.", "Our own script averages the atoms' charges, and gives any maximum of the density on a bond between two like atoms of a non-metal or metalloid to those atoms.", "Electrons between the atoms, as in an electride, count as an atom's unless the density has a maximum there.", "The values leave out spin–orbit coupling."], "values": {"mean_charges_e": {"La": 1.78, "Cu": 0.29, "Au": -0.37}, "charges_of_unlike_sites_e": {"Au1": -0.32, "Au2": -0.41}, "mean_basin_volumes_Å3": {"La": 19.8, "Cu": 11.5, "Au": 19.4}}, "structure": {"cell": {"a": 9.143, "c": 5.293}, "sites": [["La", "2a", 0, 0, 0], ["Cu", "8f", 0.25, 0.25, 0.25], ["Au", "8i", 0.3402, 0, 0], ["Au", "8j", 0.2787, 0.5, 0]], "relaxed_in": "r²SCAN", "starting_structure": "a calculated one from the Alexandria database"}, "ground_state": {"method": "r²SCAN", "program": "our DFT code", "energy_above_hull_meV_per_atom": 0, "magnetic_order": "none"}, "run_times": {"this_property": ["Our DFT code, r²SCAN single point with Bader charges (13 atoms, 384 k-points): 34 s on 4 vCPUs (AMD EPYC)."]}}